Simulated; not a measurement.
{"formula": "Rb2LiIrCl6", "space_group": "P-3m1", "property": "effective masses", "method": {"name": "r²SCAN+rVV10 without spin–orbit coupling or phonons, as the bare bands' conductivity masses, averaged over each edge's carriers at 300 K", "program": "The DFT code and BoltzTraP2 26.3.1"}, "notes": ["A carrier's mass is the harmonic mean over directions.", "The distance to the next band is the least at one k-point, among the states within 0.1 eV of the edge.", "Spin–orbit coupling on its heavy atoms can change the masses markedly.", "The remaining notes are on the crystal's structure and ground state.", "In our tests on compounds of Rh, Ir, Pd, Pt or Au with oxygen or a halogen, the gap in r²SCAN+rVV10 was typically 30 to 50% narrower than HSE06's, which may itself be too wide.", "With spin–orbit coupling a gap in r²SCAN+rVV10 is usually too narrow, so it needn't be nearer the real one than the gap without."], "caution": "Some of these results are doubtful; see the notes after them.", "values": {"electron_mass_mₑ": 1.4, "electron_masses_by_direction_mₑ": {"in the ab plane": 1.0, "along c": 9.5}, "electron_density_of_states_mass_mₑ": 3.9, "effective_density_of_conduction_states_at_300_K_per_cm3": 1.9e+20, "conduction_bottom_at": "L", "distance_to_the_next_conduction_band_eV": 0.36, "hole_mass_mₑ": 3.1, "hole_masses_by_direction_mₑ": {"in the ab plane": 3.7, "along c": 2.4}, "hole_density_of_states_mass_mₑ": 6.0, "effective_density_of_valence_states_at_300_K_per_cm3": 3.7e+20, "valence_top_at": "M", "distance_to_the_next_valence_band_eV": 0.02}, "structure": {"cell": {"a": 6.902, "c": 5.931}, "sites": [["Rb", "2d", "1/3", "2/3", 0.2648], ["Li", "1a", 0, 0, 0], ["Ir", "1b", 0, 0, 0.5], ["Cl", "6i", 0.1609, 0.8391, 0.731]], "relaxed_in": "r²SCAN+rVV10", "starting_structure": "a calculated one, made by putting other elements into a structure from the Materials Project or the Crystallography Open Database and relaxing it with the learned potential PET-OMat"}, "ground_state": {"method": "r²SCAN+rVV10", "program": "dft", "energy_above_hull_meV_per_atom": 0, "magnetic_order": "none"}, "notes_on_the_results": {"notes": ["With spin–orbit coupling the valence top is at K, so the holes' masses may differ from these."], "on_the_method": {"known_error": "We have no test on bands as narrow as its holes', whose masses depend strongly on the functional, and whose real carriers often hop as small polarons."}}, "run_times": {"this_property": ["r²SCAN+rVV10 single point with band energies (10 atoms, 48 k-points, bands at 31 k-points): 15 s on 4 vCPUs (Intel Xeon).", "r²SCAN+rVV10 single point with band energies, 4 runs (10 atoms, 48 k-points): from 4 s (bands at 207 k-points) to 16 s (bands at 320 k-points) on 16 vCPUs, summing to 42 s.", "BoltzTraP2, band interpolation and Boltzmann transport (10 atoms, 5 bands, 460 irreducible k-points): 3 s on 4 vCPUs (AMD EPYC).", "Together these used 12 vCPU-minutes."]}}